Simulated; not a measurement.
{"formula": "BaAsSe3", "space_group": "P2_1/c", "property": "point defect", "of": {"defect": "Br on Se's site", "site": ["Se", "4e", 0.1269, 0.1938, 0.9536]}, "method": {"name": "HSE06 supercell at one k-point, with the atoms held where r²SCAN+rVV10 left them after a search in PBEsol, and corrected for its size", "program": "VASP 6.6.1, with our DFT code for the band gap and the permittivities, and pydefect 0.10.1 for the correction"}, "notes": ["Charges from +1 to −1 were calculated, in a supercell of 60 atoms whose images lie 10.9 Å apart. There, at one mean-value k-point, away from Γ, VASP relaxed 13 defect structures with PBEsol, and then, with r²SCAN+rVV10, the best at each charge that the defect held. A relaxation stops, often at its first step in the second functional, once it is predicted to gain under 4 meV more in the first or 8 meV in the second, and that gain is counted. One that runs out of steps may have up to 50 meV left. The size correction (after Kumagai and Oba) uses a static permittivity of 9.6 to 11.0 by axis. Of three sites it is on the one that is lowest at a charge of +1, by 0.00 and 0.09 eV in PBEsol. Its other charges were started only there, and on another site its levels may differ.", "Only the nearest neighbours are listed, so longer bonds may be left out.", "The remaining notes are on the crystal's structure and ground state.", "The gap in r²SCAN+rVV10 is typically 20 to 30% too narrow, by our tests."], "caution": "Some of these results are doubtful; see the notes after them.", "values": {"host_band_gap_eV": 2.42, "stable_charges": [1, -1], "further_charges_may_be_stable": true, "transition_levels": [{"charges": "+1/-1", "above_valence_band_eV": 1.24, "below_conduction_band_eV": 1.17}]}, "structure": {"cell": {"a": 7.187, "b": 8.158, "c": 12.392, "beta": 124.15}, "sites": [["Ba", "4e", 0.207, 0.1025, 0.2495], ["As", "4e", 0.1257, 0.614, 0.067], ["Se", "4e", 0.1269, 0.1938, 0.9536], ["Se", "4e", 0.2936, 0.7083, 0.965], ["Se", "4e", 0.3602, 0.5047, 0.2722]], "relaxed_in": "r²SCAN+rVV10", "starting_structure": "a calculated one from the Alexandria database"}, "ground_state": {"method": "r²SCAN+rVV10", "program": "our DFT code", "energy_above_hull_meV_per_atom": 11, "magnetic_order": "none"}, "notes_on_the_results": {"notes": ["VASP then ran HSE06 on three of the defect's structures and on the perfect cell, with the atoms held. Those are the states that were stable in r²SCAN or might become so, and the hybrid hasn't tested any other charge. The valence-band top is the perfect cell's highest level, moved by r²SCAN's step from its k-point to the true top, and the gap of 2.4 eV is HSE06's by our DFT code.", "As the Fermi level rises through the gap, the defect's charge goes from +1 to −1. (+1/−1) lies 1.24 eV above the valence-band top and 1.17 eV below the conduction-band bottom. It takes more than one electron at once, but there the charge 0 lies 0.03 eV higher, so near that a negative U isn't shown.", "Counting from the valence-band top, the study from r²SCAN+rVV10's energies, in the same gap, has (+1/−1) at 1.18 eV.", "At a charge of +1, it has 1 As at 2.54 Å, where Se had 1 As at 2.30 Å. At a charge of −1, it has 1 As at 3.11 Å, 3 Ba at 3.26 to 3.34 Å and 3 Se at 3.30 to 3.53 Å, where Se had 1 As at 2.30 Å and 3 Ba at 3.34 to 3.46 Å, and lies 0.6 Å off the site, and one Se atom has moved 0.9 Å away from the defect's site.", "HSE06 often makes so wide a gap too narrow, by a few tenths of an eV or, in the widest, by over 2 eV, so levels may lie further from one edge or both than is given, and one just inside the true gap may be missed."], "on_the_method": {"known_error": "Twenty donors' levels were 0.13 eV from measured ones on average, but the eight deeper than 0.1 eV were 0.3 off and the worst 1.2."}}, "run_times": {"this_property": ["Our DFT code, r²SCAN single point (20 atoms, 24 k-points): 21 s on 4 vCPUs (AMD EPYC).", "Our DFT code, r²SCAN single point (20 atoms, 72 k-points): 15 s on 16 vCPUs (AMD EPYC).", "Our DFT code, r²SCAN single point with band energies, 4 runs (20 atoms): from 12 s (36 k-points, bands at 4 k-points) to 21 s (24 k-points, bands at 36 k-points) on 16 vCPUs (AMD EPYC), summing to 71 s.", "Our DFT code, HSE06 single point with band energies (20 atoms, 24 k-points, bands at 5 k-points): 5.6 min on 32 vCPUs (AMD EPYC).", "Our DFT code, r²SCAN DFPT Γ-point phonons, permittivity and Born charges with their ground state (20 atoms, 24 k-points, further k-points of its own for the field's response): 2.4 min on 16 vCPUs (AMD EPYC).", "pydefect, finite-size charge corrections, 14 runs: 2 to 4 s each on 4 vCPUs (AMD EPYC), summing to 34 s.", "Its runs, timed or not, include those on the perfect crystal, and the semilocal search for the defect's structures."]}}